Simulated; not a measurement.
{"formula": "Tb8CrTe13Cl", "space_group": "Cmc2_1", "property": "electric field gradients and quadrupole couplings", "method": {"name": "r²SCAN+rVV10", "program": "our DFT code", "known_error": "In our tests on 74 crystals, none a known magnet or with a U, 83 quadrupole couplings lay typically 10% from the measured ones, but small ones can be far off, and in four salts with nearly degenerate d orbitals Fe's Mössbauer splittings were mostly 1.6 to 3 times too large."}, "notes": ["The gradients are for atoms at rest. Vzz is the tensor's principal value of largest size. A coupling is the size of eQVzz/h, for the isotope's tabulated quadrupole moment Q (Stone, IAEA, INDC(NDS)-0833, 2021). A site's number counts its element's sites in the structure's order.", "Spin–orbit coupling is left out, which can move the gradients at and beside Te. In our tests it moved some heavy elements' by next to nothing, and Bi's in Bi₂Se₃ by over half.", "The gradients are those of the magnetic state, whose order, uneven filling of the orbitals or slight distortion can give a site a gradient or an asymmetry that the structure's symmetry forbids. Where it makes a site's atoms differ, the largest is given. An NQR line leaves out the hyperfine field of that order, which would split it.", "In our tests on five metals of lanthanides with 4f in the core, each relaxed in both codes, our DFT code's and VASP's gradients at atoms other than the lanthanide and Pt differed by up to a quarter, and small ones and their asymmetries by more.", "Any hyperfine field from the 4f moments of Tb is left out.", "The remaining notes are on the crystal's structure and ground state.", "Tb is calculated as trivalent, with its 4f electrons held in the core, so their moment and levels are left out. Its PAW file is pslibrary's, regenerated with an added f projector that was set by agreement with VASP.", "r²SCAN+rVV10 can give a metal moments that are too large, or that the real one lacks, and can choose the wrong order."], "caution": "Some of these results are doubtful; see the notes after them.", "structure": {"cell": {"a": 4.172, "b": 26.421, "c": 23.685}, "sites": [["Tb", "4a", 0, 0.0181, 0], ["Tb", "4a", 0, 0.0521, 0.3338], ["Tb", "4a", 0, 0.1073, 0.1621], ["Tb", "4a", 0, 0.1477, 0.4955], ["Tb", "4a", 0, 0.2753, 0.1827], ["Tb", "4a", 0, 0.3068, 0.5098], ["Tb", "4a", 0, 0.368, 0.3427], ["Tb", "4a", 0, 0.4407, 0.1749], ["Cr", "4a", 0, 0.2914, 0.8369], ["Te", "4a", 0, 0.0622, 0.7774], ["Te", "4a", 0, 0.1307, 0.941], ["Te", "4a", 0, 0.1435, 0.6364], ["Te", "4a", 0, 0.1731, 0.2727], ["Te", "4a", 0, 0.2024, 0.7799], ["Te", "4a", 0, 0.2435, 0.4017], ["Te", "4a", 0, 0.2747, 0.0431], ["Te", "4a", 0, 0.3043, 0.6422], ["Te", "4a", 0, 0.3776, 0.8974], ["Te", "4a", 0, 0.4142, 0.5629], ["Te", "4a", 0, 0.4343, 0.0376], ["Te", "4a", 0, 0.4497, 0.7364], ["Te", "4a", 0, 0.4814, 0.3992], ["Cl", "4a", 0, -0.0006, 0.1316]], "relaxed_in": "r²SCAN+rVV10", "starting_structure": "a measured one from the Crystallography Open Database"}, "values": {"sites": {"Tb1": {"Vzz_1e21_V_per_m2": null}, "Tb2": {"Vzz_1e21_V_per_m2": null}, "Tb3": {"Vzz_1e21_V_per_m2": null}, "Tb4": {"Vzz_1e21_V_per_m2": null}, "Tb5": {"Vzz_1e21_V_per_m2": null}, "Tb6": {"Vzz_1e21_V_per_m2": null}, "Tb7": {"Vzz_1e21_V_per_m2": null}, "Tb8": {"Vzz_1e21_V_per_m2": null}, "Cr": {"Vzz_1e21_V_per_m2": -1.93, "asymmetry": 0.22, "isotope": "53Cr", "quadrupole_coupling_size_MHz": 7.01, "highest_NQR_line_MHz": 3.53}, "Te1": {"Vzz_1e21_V_per_m2": -5.07, "asymmetry": 0.38}, "Te2": {"Vzz_1e21_V_per_m2": -4.63, "asymmetry": 0.8}, "Te3": {"Vzz_1e21_V_per_m2": -5.07, "asymmetry": 0.65}, "Te4": {"Vzz_1e21_V_per_m2": -4.79, "asymmetry": 0.31}, "Te5": {"Vzz_1e21_V_per_m2": -1.96, "asymmetry": 0.89}, "Te6": {"Vzz_1e21_V_per_m2": -3.37, "asymmetry": 0.56}, "Te7": {"Vzz_1e21_V_per_m2": 3.97, "asymmetry": 0.97}, "Te8": {"Vzz_1e21_V_per_m2": -6.56, "asymmetry": 0.1}, "Te9": {"Vzz_1e21_V_per_m2": -1.03, "asymmetry": 0.83}, "Te10": {"Vzz_1e21_V_per_m2": -9.58, "asymmetry": 0.16}, "Te11": {"Vzz_1e21_V_per_m2": -7.12, "asymmetry": 0.2}, "Te12": {"Vzz_1e21_V_per_m2": -6.93, "asymmetry": 0.29}, "Te13": {"Vzz_1e21_V_per_m2": -5.9, "asymmetry": 0.43}, "Cl": {"Vzz_1e21_V_per_m2": 3.4, "asymmetry": 0.93, "Vzz_axis": "at 49° to its shortest bond (to Tb)", "isotope": "35Cl", "quadrupole_coupling_size_MHz": 6.71, "highest_NQR_line_MHz": 3.81}}}, "ground_state": {"method": "r²SCAN+rVV10", "program": "our DFT code", "energy_above_hull_meV_per_atom": 0, "magnetic_order_without_4f_moments": "ferromagnetic", "kind_of_order_is_decided_in_this_method": false}, "notes_on_the_results": {"notes": ["In 10²¹ V/m², Vzz comes out as −6.16 (asymmetry 0.93) at Tb1, +4.16 (asymmetry 0.92) at Tb2, +3.36 (asymmetry 0.70) at Tb3, −2.61 (asymmetry 0.06) at Tb4, −4.35 (asymmetry 0.42) at Tb5, +8.38 (asymmetry 0.26) at Tb6, +4.27 (asymmetry 0.94) at Tb7 and +6.18 (asymmetry 0.07) at Tb8. That isn't given as a value, since the 4f electrons are frozen as a round shell, which leaves out their own gradient.", "By Löwdin's projections, Cl's p orbital along the axis of Vzz holds 1.77 electrons, and the two across it 1.82 each on average. These counts move charge from anions to cations, so they compare only between sites with like neighbours, and to about 0.03 electron. In our tests an imbalance of under 0.2 electron followed the gradient poorly.", "At Cr, Te1, Te2, Te3, Te4, Te5, Te6, Te7, Te8, Te9, Te10, Te11, Te12 and Te13, a coarser mesh of k-points may change the gradient by up to a quarter, or by 0.04 × 10²¹ V/m² where it is small.", "Where the asymmetry is near 1, Vzz's sign and axis say little.", "The remaining notes are on the crystal's structure and ground state.", "The magnetic order is undecided, since the lowest states are too close to rank with confidence.", "The ground state's bands, in r²SCAN+rVV10, touch or overlap only slightly, and that functional can close a real gap.", "The ground state leaves out spin–orbit coupling, which would change its few states at the Fermi level."]}, "run_times": {"this_property": ["Our DFT code, r²SCAN+rVV10 single point with electric field gradients, 2 runs (46 atoms, spin-polarised): 11 min (40 k-points) and 21 min (96 k-points) on 16 vCPUs (Intel Xeon).", "Our DFT code, r²SCAN+rVV10 single point (46 atoms, 96 k-points, spin-polarised): 35 min on 16 vCPUs (Intel Xeon).", "Together these used 18 vCPU-hours."]}}